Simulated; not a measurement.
{"formula": "BaSr3Ca12", "space_group": "P4/mmm", "property": "electric field gradients and quadrupole couplings", "method": {"name": "r²SCAN", "program": "dft", "known_error": "In our tests on 74 crystals, none a known magnet or with a U, 83 quadrupole couplings lay typically 10% from the measured ones, but small ones can be far off, and in four salts with nearly degenerate d orbitals Fe's Mössbauer splittings were mostly 1.6 to 3 times too large."}, "notes": ["The gradients are for atoms at rest. Vzz is the tensor's principal value of largest size. A coupling is the size of eQVzz/h, for the isotope's tabulated quadrupole moment Q (Stone, IAEA, INDC(NDS)-0833, 2021). A site's number counts its element's sites in the structure's order.", "The gradients are those of the magnetic state, whose order, uneven filling of the orbitals or slight distortion can give a site a gradient or an asymmetry that the structure's symmetry forbids. Where it makes a site's atoms differ, the largest is given. An NQR line leaves out the hyperfine field of that order, which would split it."], "caution": "Some of these results are doubtful; see the notes after them.", "structure": {"cell": {"a": 5.727, "c": 22.868}, "sites": [["Ba", "1a", 0, 0, 0], ["Sr", "1b", 0, 0, 0.5], ["Sr", "2g", 0, 0, 0.2525], ["Ca", "1c", 0.5, 0.5, 0], ["Ca", "1d", 0.5, 0.5, 0.5], ["Ca", "2h", 0.5, 0.5, 0.2527], ["Ca", "4i", 0, 0.5, 0.1287], ["Ca", "4i", 0, 0.5, 0.3761]], "relaxed_in": "r²SCAN", "starting_structure": "a calculated one from the Alexandria database"}, "values": {"sites": {"Ba": {"Vzz_1e21_V_per_m2": 0.38, "asymmetry": 0.0, "Vzz_axis": "along c", "isotope": "137Ba", "quadrupole_coupling_size_MHz": 2.19, "highest_NQR_line_MHz": 1.09}, "Sr1": {"Vzz_1e21_V_per_m2": null}, "Sr2": {"Vzz_1e21_V_per_m2": null}, "Ca1": {"Vzz_1e21_V_per_m2": -0.96, "asymmetry": 0.0, "isotope": "43Ca", "quadrupole_coupling_size_MHz": 0.95, "highest_NQR_line_MHz": 0.204}, "Ca2": {"Vzz_1e21_V_per_m2": -0.23, "asymmetry": 0.0, "isotope": "43Ca", "quadrupole_coupling_size_MHz": 0.229, "highest_NQR_line_MHz": 0.049}, "Ca3": {"Vzz_1e21_V_per_m2": -0.06, "asymmetry": 0.0, "isotope": "43Ca", "quadrupole_coupling_size_MHz": 0.057, "highest_NQR_line_MHz": 0.012}, "Ca4": {"Vzz_1e21_V_per_m2": -0.32, "asymmetry": 0.14, "isotope": "43Ca", "quadrupole_coupling_size_MHz": 0.315, "highest_NQR_line_MHz": 0.067}, "Ca5": {"Vzz_1e21_V_per_m2": -0.25, "asymmetry": 0.16, "isotope": "43Ca", "quadrupole_coupling_size_MHz": 0.244, "highest_NQR_line_MHz": 0.052}}}, "ground_state": {"method": "r²SCAN", "program": "dft", "energy_above_hull_meV_per_atom": 26, "magnetic_order": "ferromagnetic", "kind_of_order_is_decided_in_this_method": false}, "notes_on_the_results": {"notes": ["In 10²¹ V/m², Vzz comes out as −0.11 (asymmetry 0.00) at Sr1 and −0.14 (asymmetry 0.00) at Sr2. That isn't given as a value, since it changes much with the k-points.", "At Ba, a coarser mesh of k-points changes the gradient by 15%.", "At Ca1, Ca2, Ca3, Ca4 and Ca5, a coarser mesh of k-points may change the gradient by up to a quarter, or by 0.04 × 10²¹ V/m² where it is small.", "The remaining notes are on the crystal's structure and ground state.", "The magnetic order is undecided, since the lowest states are too close to rank with confidence. DFT often gives a metal weak moments that the real one lacks, so this one's may not be real."]}, "run_times": {"this_property": ["r²SCAN single point with electric field gradients, 2 runs (16 atoms, spin-polarised): 46 s (144 k-points) and 95 s (256 k-points) on 16 vCPUs (AMD EPYC)."]}}